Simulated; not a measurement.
{"formula": "Sc8C4O", "space_group": "R-3m", "property": "Bader charges", "method": {"name": "r²SCAN, with Bader's analysis of the density", "program": "our DFT code", "known_error": "In our tests on over 100 crystals, our DFT code's and VASP's mean charges of an element differed by 0.01 e in the median, and by about 0.3 e at most, in perchlorates, where our DFT code's match a calculation with all the electrons."}, "notes": ["Sites are numbered by element in the order of the structure's list, and are given only where an element's atoms differ by 0.05 e or more.", "A Bader charge is not an oxidation state: in a salt it's usually smaller, and in an alloy it also counts how the atoms share the space.", "Our own script averages the atoms' charges, and gives any maximum of the density on a bond between two like atoms of a non-metal or metalloid to those atoms.", "Electrons between the atoms, as in an electride, count as an atom's unless the density has a maximum there."], "values": {"mean_charges_e": {"Sc": 1.55, "C": -2.24, "O": -1.54}, "charges_of_unlike_sites_e": {"Sc1": 1.45, "Sc2": 1.58, "C1": -2.28, "C2": -2.23}, "mean_basin_volumes_Å3": {"Sc": 12.3, "C": 17.9, "O": 14.6}, "electrons_outside_the_atoms_per_formula_unit": 1.89}, "structure": {"cell": {"a": 6.625, "c": 16.098}, "sites": [["Sc", "6c", 0, 0, 0.2577], ["Sc", "18h", 0.1632, 0.8368, 0.5891], ["C", "3a", 0, 0, 0], ["C", "9e", 0.5, 0, 0], ["O", "3b", 0, 0, 0.5]], "relaxed_in": "r²SCAN", "starting_structure": "a calculated one from the Alexandria database"}, "ground_state": {"method": "r²SCAN", "program": "our DFT code", "energy_above_hull_meV_per_atom": 24, "magnetic_order": "none"}, "notes_on_the_results": {"notes": ["The density has maxima away from the nuclei, whose 1.89 electrons per formula unit belong to no atom.", "The basins leave out 10% of the cell, where the density is under 0.001 electrons per bohr³ or belongs to no atom."]}, "run_times": {"this_property": ["Our DFT code, r²SCAN single point with Bader charges (13 atoms, 432 k-points): 22 s on 4 vCPUs (AMD EPYC)."]}}